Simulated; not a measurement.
{"formula": "PdAsSe", "space_group": "P2_13", "property": "surface energy and work function", "of": {"face": "(2 1 0)", "terminations": ["As, with 2 Pd at 0.36 Å beneath it as cut", "As, with As at 0.52 Å beneath it as cut"]}, "method": {"name": "r²SCAN on a slab", "program": "dft", "known_error": "In our r²SCAN tests, work functions were 0.2 eV too low on average and up to 0.7 (37 faces of 16 crystals), and five elements' mean surface energies within 21% of measurement; compounds' are untested."}, "notes": ["The surface stress is rough: in our test on one face of a metal, it went from 0.8 to 1.9 N/m with the mesh and the thickness.", "The cut parts a slightly buckled plane of atoms, and a face that ends in the whole plane can have very different values.", "The cut breaks 7.1 Pd–Se (2.62 Å), 5.9 Pd–As (2.52 Å) and 1.2 As–Se (2.43 Å) bonds per nm², for the two new faces together.", "The slab's two sides differ, so its energy and stress are their means, and any pair of numbers is in the order of the terminations.", "The slab is bare and stoichiometric. A learned potential (PET-OMat) chose its cut and starting positions, from which r²SCAN relaxed it, with its middle held. A reconstruction may have been missed, and no other thickness was tried."], "caution": "Some of these results are doubtful; see the notes after them.", "structure": {"cell": {"a": 6.142}, "sites": [["Pd", "4a", 0.2422, 0.2422, 0.2422], ["As", "4a", 0.6348, 0.6348, 0.6348], ["Se", "4a", 0.8628, 0.8628, 0.8628]], "relaxed_in": "r²SCAN", "starting_structure": "a measured one from the Crystallography Open Database", "slab": {"atoms": 48, "thickness_A": 11.0, "surface_cell": {"a": 6.14, "b": 13.73, "gamma": 90.0}}}, "values": {"mean_surface_energy_J_per_m2": 0.73, "work_function_eV": [5.13, 4.96], "mean_tensile_surface_stress_averaged_over_directions_N_per_m": 1.1, "outer_atoms_move_out_from_slab_middle_A": [{"As": -0.25}, {"As": 0.07}]}, "ground_state": {"method": "r²SCAN", "program": "dft", "energy_above_hull_meV_per_atom": 0, "magnetic_order": "none"}, "notes_on_the_results": {"notes": ["Relaxing forms new As–As bonds of 2.35 Å.", "It moves As atoms by up to 1.5 Å, so the values are of a face that has rearranged, and may no longer end as it was cut.", "Another cut of this face gives 0.72 J/m², as the mean of its two sides.", "Another cut of this face gives 0.75 J/m².", "The remaining notes are on the crystal's structure and ground state.", "Learned potentials relaxed some other structures of this formula and put them higher, and DFT didn't calculate them, so one may still be lower."]}, "run_times": {"this_property": ["The learned potential PET-OMat, first guess at the structure, which DFT may not use (12 atoms): 8 s on 4 vCPUs (AMD EPYC).", "The learned potential PET-OMat, screening and relaxations of candidate slabs, 3 runs (at most 112 atoms): from 81 s (1 face) to 3.2 min (8 faces) on 16 vCPUs (AMD EPYC), summing to 6.6 min.", "r²SCAN relaxation in a fixed cell (24 atoms, 36 k-points, cell with vacuum, 5 steps): 3.5 min on 4 vCPUs (Intel Xeon Gold 6455B).", "r²SCAN single point, 2 runs: 85 s (12 atoms, 891 k-points) and 5.3 min (24 atoms, 81 k-points, cell with vacuum) on 4 vCPUs.", "r²SCAN relaxation in a fixed cell, 4 runs (cell with vacuum): from 84 s (36 atoms, 30 k-points, 4 steps) to 3.4 min (48 atoms, 18 k-points, 7 steps) on 16 vCPUs (AMD EPYC), summing to 9.6 min.", "r²SCAN single point, 5 runs: from 53 s (12 atoms, 945 k-points) to 2.6 min (48 atoms, 36 k-points, cell with vacuum) on 16 vCPUs (AMD EPYC), summing to 9.3 min.", "r²SCAN single point (12 atoms, 864 k-points): 1.8 min on 4 vCPUs (AMD EPYC).", "Together these used 7.6 vCPU-hours.", "These runs were for 5 cuts of its faces together."]}}